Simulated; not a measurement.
{"formula": "SrCa2Ti2O7", "space_group": "I4/mmm", "property": "elastic stiffness", "method": {"name": "r²SCAN, from the stresses under strains of about 1% with the atoms relaxed, at 0 K", "program": "dft", "known_error": "In our tests of r²SCAN on semiconductors and insulators without moments, the bulk modulus was typically 6% from the measured one (167 crystals), and the shear modulus 4%, mostly too high (57)."}, "notes": ["The constants are the independent ones, in Voigt's notation, with x along a and y in the plane of a and b.", "The first three moduli are a polycrystal's, as Hill's means of Reuss's and Voigt's bounds, and they give the sound speeds and the Debye temperature. The hydrostatic bulk modulus is a single crystal's, in the limit of zero pressure. The minimum conductivity is Cahill's estimate of what vibrations alone would carry in the same solid fully disordered, at high temperature, and isn't the crystal's.", "An elastically stable crystal can still have unstable vibrations.", "The remaining notes are on the crystal's structure and ground state.", "The gap in r²SCAN is typically 20 to 30% too narrow, by our tests."], "values": {"bulk_modulus_GPa": 165, "shear_modulus_GPa": 99.5, "young_modulus_GPa": 249, "poisson_ratio": 0.25, "elastically_stable": true, "elastic_constants_GPa": {"C11": 311, "C12": 81.2, "C13": 101, "C33": 298, "C44": 94.9, "C66": 97.1}, "density_g_per_cm3": 4.25, "hydrostatic_bulk_modulus_GPa": 165, "bulk_modulus_bounds_GPa": [165, 165], "shear_modulus_bounds_GPa": [99.2, 99.8], "universal_anisotropy_index": 0.03, "bulk_over_shear_modulus": 1.66, "young_moduli_along_x_y_z_GPa": [268, 268, 246], "linear_compressibilities_along_x_y_z_per_TPa": [2.04, 2.04, 1.96], "longitudinal_sound_speed_km_per_s": 8.37, "transverse_sound_speed_km_per_s": 4.84, "mean_sound_speed_km_per_s": 5.37, "debye_temperature_K": 694, "minimum_lattice_thermal_conductivity_W_per_m_K": 1.9}, "structure": {"cell": {"a": 3.869, "c": 19.597}, "sites": [["Sr", "2a", 0, 0, 0], ["Ca", "4e", 0, 0, 0.1854], ["Ti", "4e", 0, 0, 0.3975], ["O", "2b", 0, 0, 0.5], ["O", "4e", 0, 0, 0.2998], ["O", "8g", 0, 0.5, 0.1013]], "relaxed_in": "r²SCAN", "starting_structure": "a calculated one, made by putting other elements into a structure from the Materials Project or the Crystallography Open Database and relaxing it with the learned potential PET-OMat"}, "ground_state": {"method": "r²SCAN", "program": "dft", "energy_above_hull_meV_per_atom": 21, "magnetic_order": "none"}, "run_times": {"this_property": ["r²SCAN relaxation in a fixed cell for the elastic constants, 2 runs (12 atoms, 128 k-points): 15 s (7 steps) and 16 s (8 steps) on 16 vCPUs (AMD EPYC).", "r²SCAN relaxation in a fixed cell for the elastic constants, 3 runs (12 atoms, 128 k-points): from 13 s (1 step) to 24 s (5 steps) on 4 vCPUs, summing to 61 s.", "Together these used 12 vCPU-minutes."]}}